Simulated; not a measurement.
{"formula": "Mg3Ti2Al18", "space_group": "Fd-3m", "property": "orbital make-up of the electronic states", "method": {"name": "r²SCAN, with Löwdin's projections of the states", "program": "our DFT code", "known_error": "In our tests on 61 crystals, our DFT code and VASP agreed within 0.05 eV on a centre and 1 point on a share nine times in ten, but another choice of orbitals often changes a share by 10 to 60% of itself, and typically moves a centre by 0.1 eV, or by 0.3 for an early metal's d and 0.7 for a metal's p."}, "notes": ["Our DFT code projects the states on free atoms' orbitals, made orthogonal by Löwdin's method, and our own script averages over energy, so counts and shares are approximate.", "A shell's centre is the mean energy of the middle 80% of its filled states, over all its element's atoms, and its marks are the means around their 10% and 90% points. Its count includes its share of the bonds, so a formally empty shell has one too.", "Energies are from the Fermi level, and states are counted down to −17 eV. A shell may have gaps between its marks, so its centre is a mean and needn't be a level. Weight in a distant band can pull a mark far out, and the centre too.", "Densities of states are of both spins, and are converged to about 5%, except beside narrow peaks and in dips. Those at the Fermi level are averaged over about 0.1 eV, so beside a steep edge they take in its tail.", "The rest of the states lies in shells that aren't named, such as most elements' outer s, or in no orbital, as between the atoms. Most metals' empty p shells aren't projected on, so their neighbours' counts and shares take in part of that weight."], "structure": {"origin_choice": 2, "cell": {"a": 14.657}, "sites": [["Mg", "8a", 0.125, 0.125, 0.125], ["Mg", "16c", 0, 0, 0], ["Ti", "16d", 0.5, 0.5, 0.5], ["Al", "48f", 0.4865, 0.125, 0.125], ["Al", "96g", 0.0589, 0.0589, 0.3253]], "relaxed_in": "r²SCAN", "starting_structure": "a calculated one from the Materials Project"}, "values": {"filled_shells": {"Ti 3d": {"electrons_per_atom": 3.4, "centre_eV": -1.81, "lower_mark_eV": -4.6, "upper_mark_eV": -0.4}, "Al 3p": {"electrons_per_atom": 2.2, "centre_eV": -3.85, "lower_mark_eV": -8.1, "upper_mark_eV": -0.9}}, "states_at_the_fermi_level_per_eV_per_atom": 0.34, "mean_states_per_eV_per_atom_in_ranges_from_the_fermi_level": {"−1.5 to 0 eV": 0.39, "−0.3 to 0 eV": 0.33, "0 to 0.3 eV": 0.3, "0 to 1.5 eV": 0.37}, "shares_at_the_fermi_level_percent": {"Al 3p": 50, "Ti 3d": 19, "the rest": 32}, "states_at_the_fermi_level_per_eV_per_atom_of_its_element": {"Ti 3d": 0.72, "Al 3p": 0.21}}, "ground_state": {"method": "r²SCAN", "program": "our DFT code", "energy_above_hull_meV_per_atom": 0, "magnetic_order": "none"}, "notes_on_the_results": {"notes": ["Within 1.5 eV of the Fermi level the density of states, per eV and atom and averaged over about 0.1 eV, is highest (0.59) at −1.45 eV. Within 1.5 eV of the Fermi level it is lowest (0.28) at +0.10 eV."]}, "run_times": {"this_property": ["Our DFT code, r²SCAN single point with density of states (46 atoms, 5×5×5 k-mesh, 8×8×8 k-mesh for the density of states): 37 s on 16 vCPUs (AMD EPYC)."]}}